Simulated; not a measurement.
{"material": "HfO2 with Ti on 6.25% of the cation sites, as a (001) film at -3% biaxial strain", "wanted": "its permittivity, stiffness and piezoelectric constants", "series": ["Fluorite oxides with 2 Ti on cation sites, in a cell of 32 formula units, as a (001) film at -3% strain: the host changes", "HfO2 with 2 X on cation sites, in a cell of 32 formula units, as a (001) film at -3% strain: the element X changes", "HfO2 with 2 Ti on cation sites, in a cell of 32 formula units, as a (001) film: the strain changes"], "method": "Plane-wave PAW DFT in our DFT code, at 0 K, in a neutral periodic cell of 32 formula units, Hf30Ti2O64, with a smooth cutoff centred at 570 eV (510 in HSE06). Structures were searched with the learned potential PET-MAD, and relaxed on the forces of r²SCAN+rVV10. The cations are in one fixed quasi-random arrangement. The search for the tetragonal phase leans against forms in which Hf and Zr lose their eighth bond, so such a form can lie lower. The film is a bulk cell with no surfaces, whose plane is held at this strain from the same composition's stress-free polar phase (positive is tensile). It can stretch and shear out of that plane. The other phases are clamped to that plane, each in the lowest of the orientations that fit it best. One that wasn't found may last in an orientation that fits less well. Values in r²SCAN, PBEsol and LDA are each relaxed again in that functional, on its own lattice. Gaps are between the last filled and the first empty level on four k-points that include Γ, after a search for lower electronic states, and HSE06's are on the r²SCAN+rVV10 structures. Optical permittivities and Born charges are by perturbation theory, on k-points that our DFT code refines. The ions' harmonic response, the stiffness and the Berry phases are by finite differences on the k-point (¼, ¼, ¼).", "definitions": "Permittivities are relative and at fixed strain, stiffnesses are at fixed field, and piezoelectric constants are the proper ones. All are those of one domain, with no part from moving walls, hopping defects or a change of phase. Axes 1, 2 and 3 are x, y and z, which lie along or near each cell's a, b and c. In the polar phase a is the long axis, and c points along the polarisation as counted from the fluorite structure. The tetragonal phase has a cell like the fluorite's, and its fourfold axis is that of its largest shift, which is usually a. d33f is along the normal of the film, with the plane across it clamped. A mean is a third of the trace. Stiffnesses are the slopes of the stress in the strained state, and C13 is that of σ3. The effective polar frequency is that at which one vibration with all the Born charges' strength would give the ions' part of the permittivity. The shifts are means along axis 3, for a field or a strain along it, and linearity is tested only there. Coordinations are Hoppe's effective ones.", "known_errors": ["Mean errors of r²SCAN+rVV10 against measurements at room temperature, with marks that were set beforehand: monoclinic and polar fluorites' static permittivity, 17% on 4 values (mark 25%); bulk yttria-stabilised zirconia's static permittivity, 21% on 4 values (mark 20%) and 44% on 1 change with doping, which misses; doped tetragonal and cubic films' static permittivity, 41% on 6 values (mark 25%), which misses; yttria-stabilised zirconia's optical permittivity, 9% on 1 value (mark 10%).", "For HfO2 and its alloys alone, the sizes were off by these amounts: static permittivity −31 to +145% (8 values).", "For ZrO2 and its alloys alone, the sizes were off by these amounts: static permittivity −11 to +27% (6 values); optical permittivity +9% (1 value).", "Laboratories differ by up to about half on these permittivities. Stiffnesses, piezoelectric constants, strained films and uncompensated vacancies weren't checked against measurements.", "Against denser k-meshes, in one or two doped cells, the semilocal permittivities, stiffnesses and e33 moved by 0.2% at most, and the shears' e by under 2%, but the one k-point splits tetragonal HfO2's two equal principal values by up to 6%.", "In 16 polar cells VASP, along our DFT code's patterns of shifts, differed on average by 2.9% in the ions' part of ε33, 3.7% in e33 and 0.6% in C33.", "In 3 doped hafnias, the standard deviation between two or three quasi-random arrangements was 0 to 2% in the monoclinic phase's mean static permittivity, 1 to 5% in the polar one's, 18 to 39% in the tetragonal one's and 7 to 43% in e33.", "In 5 doped zirconias, the standard deviation between two or three quasi-random arrangements was 0 to 1% in the monoclinic phase's mean static permittivity, 1 to 10% in the polar one's, 2 to 7% in the tetragonal one's and 3 to 32% in e33."], "doubts": ["Some of these results are doubtful; see the notes after them."], "phases": {"polar orthorhombic (Pca2₁)": {"mean_static_permittivity": {"r²SCAN+rVV10": 20.4, "r²SCAN": 21.0, "PBEsol": 21.6, "LDA": 20.6}, "static_permittivity_normal_to_the_film": {"r²SCAN+rVV10": 21.6, "r²SCAN": 22.2, "PBEsol": 22.4, "LDA": 21.1}, "static_permittivity_11_22_33": {"r²SCAN+rVV10": [18.2, 21.3, 21.6], "r²SCAN": [18.7, 21.9, 22.2], "PBEsol": [19.4, 23.1, 22.4], "LDA": [18.5, 22.1, 21.1]}, "mean_optical_permittivity": {"r²SCAN+rVV10": 4.9, "r²SCAN": 4.87, "PBEsol": 5.32, "LDA": 5.35}, "e33_C_per_m2": {"r²SCAN+rVV10": -0.37, "r²SCAN": -0.21, "PBEsol": -0.3, "LDA": -0.5}, "e31_C_per_m2": {"r²SCAN+rVV10": -0.8, "r²SCAN": -0.94, "PBEsol": -0.77, "LDA": -0.63}, "e32_C_per_m2": {"r²SCAN+rVV10": -1.73, "r²SCAN": -1.69, "PBEsol": -1.64, "LDA": -1.62}, "e15_C_per_m2": {"r²SCAN+rVV10": -0.01, "r²SCAN": -0.04, "PBEsol": 0.01, "LDA": 0.05}, "e24_C_per_m2": {"r²SCAN+rVV10": 0.9, "r²SCAN": 0.9, "PBEsol": 0.95, "LDA": 0.97}, "d33f_pm_per_V": {"r²SCAN+rVV10": -0.83, "r²SCAN": -0.48, "PBEsol": -0.7, "LDA": -1.12}, "C11_C22_C33_GPa": {"r²SCAN+rVV10": [510, 423, 450], "r²SCAN": [495, 424, 449], "PBEsol": [486, 403, 431], "LDA": [519, 423, 453]}, "C23_C13_C12_GPa": {"r²SCAN+rVV10": [169, 156, 229], "r²SCAN": [167, 148, 219], "PBEsol": [164, 153, 220], "LDA": [174, 169, 241]}, "C44_C55_C66_GPa": {"r²SCAN+rVV10": [102, 115, 169], "r²SCAN": [100, 110, 164], "PBEsol": [93, 107, 159], "LDA": [98, 115, 168]}, "gap_eV": {"r²SCAN+rVV10": 3.41, "r²SCAN": 3.4, "PBEsol": 3.01, "LDA": 3.01, "HSE06": 4.71}, "lattice_constants_A": {"r²SCAN+rVV10": [5.065, 4.849, 5.131], "r²SCAN": [5.085, 4.861, 5.143], "PBEsol": [5.062, 4.849, 5.132], "LDA": [5.015, 4.809, 5.092]}, "what_explains_them_in_r²SCAN+rVV10": {"angles_deg": [90.2, 90.0, 90.0], "volume_per_cation_site_A3": 31.5, "density_g_per_cm3": 10.665, "by_element": {"Ti": {"coordination": 6.4, "bond_A": 2.013, "bader_charge_e": 2.36, "mean_born_charge_e": 5.16, "shift_against_O_pm_per_MV_per_cm": 0.74, "shift_against_O_pm_per_percent_of_strain": -0.43}, "Hf": {"coordination": 6.8, "bond_A": 2.105, "bader_charge_e": 2.72, "mean_born_charge_e": 5.24, "shift_against_O_pm_per_MV_per_cm": 0.64, "shift_against_O_pm_per_percent_of_strain": -0.56}, "O": {"coordination": 3.4, "bond_A": 2.095, "bader_charge_e": -1.35, "mean_born_charge_e": -2.62}}, "mean_stress_in_the_plane_GPa": -16.1, "anions'_mean_polar_shift_A": 0.31, "effective_polar_frequency_per_cm": 333, "ions'_part_of_the_permittivity_33": {"linear": 16.8, "between fields of ±1 MV/cm": 16.8}, "with_the_ions_clamped": {"e33_C_per_m2": 0.69, "C33_GPa": 476}, "ions'_part_of_e33_C_per_m2": {"linear": -1.07, "between strains of ±0.5%": -1.07}}}, "tetragonal (P4₂/nmc)": {"orientation": "It has its fourfold axis along the film's normal.", "mean_static_permittivity": {"r²SCAN+rVV10": 31.8, "r²SCAN": 31.4, "PBEsol": 31.6, "LDA": 32.3}, "static_permittivity_normal_to_the_film": {"r²SCAN+rVV10": 17.8, "r²SCAN": 17.9, "PBEsol": 19.1, "LDA": 18.5}, "static_permittivity's_principal_values": {"r²SCAN+rVV10": [17.7, 33.0, 44.8], "r²SCAN": [17.8, 32.3, 44.0], "PBEsol": [19.0, 33.6, 42.4], "LDA": [18.5, 35.1, 43.3]}, "mean_optical_permittivity": {"r²SCAN+rVV10": 4.79, "r²SCAN": 4.76, "PBEsol": 5.21, "LDA": 5.26}, "gap_eV": {"r²SCAN+rVV10": 3.89, "r²SCAN": 3.88, "PBEsol": 3.46, "LDA": 3.45, "HSE06": 5.21}, "lattice_constants_A": {"r²SCAN+rVV10": [5.065, 4.849, 5.278], "r²SCAN": [5.085, 4.861, 5.303], "PBEsol": [5.062, 4.849, 5.272], "LDA": [5.015, 4.809, 5.204]}, "share_of_Hf_and_Zr_with_eight_bonds_of_those_that_vacancies_allow": {"r²SCAN+rVV10": 0.53, "r²SCAN": 0.37, "PBEsol": 0.47, "LDA": 0.63}, "what_explains_them_in_r²SCAN+rVV10": {"angles_deg": [87.6, 89.7, 90.0], "volume_per_cation_site_A3": 32.38, "density_g_per_cm3": 10.377, "by_element": {"Ti": {"coordination": 4.8, "bond_A": 1.898, "bader_charge_e": 2.34, "mean_born_charge_e": 5.18, "shift_against_O_pm_per_MV_per_cm": 0.44}, "Hf": {"coordination": 6.4, "bond_A": 2.102, "bader_charge_e": 2.73, "mean_born_charge_e": 5.24, "shift_against_O_pm_per_MV_per_cm": 0.49}, "O": {"coordination": 3.1, "bond_A": 2.088, "bader_charge_e": -1.35, "mean_born_charge_e": -2.62}}, "mean_stress_in_the_plane_GPa": -11.1, "anions'_mean_tetragonal_shift_along_a_b_c_A": [0.0, 0.02, 0.32], "effective_polar_frequency_per_cm": 249, "ions'_part_of_the_permittivity_33": {"linear": 13.1, "between fields of ±1 MV/cm": 13.1}}}, "monoclinic (P2₁/c)": {"orientation": "It has its long axis (when stress-free) along the film's normal and its twofold axis in the film's plane.", "mean_static_permittivity": {"r²SCAN+rVV10": 17.4, "r²SCAN": 17.8, "PBEsol": 18.2, "LDA": 17.4}, "static_permittivity_normal_to_the_film": {"r²SCAN+rVV10": 14.9, "r²SCAN": 15.2, "PBEsol": 15.5, "LDA": 14.7}, "static_permittivity's_principal_values": {"r²SCAN+rVV10": [14.4, 18.3, 19.4], "r²SCAN": [14.6, 18.8, 19.9], "PBEsol": [15.0, 19.2, 20.4], "LDA": [14.4, 18.3, 19.5]}, "mean_optical_permittivity": {"r²SCAN+rVV10": 4.76, "r²SCAN": 4.72, "PBEsol": 5.15, "LDA": 5.19}, "gap_eV": {"r²SCAN+rVV10": 3.53, "r²SCAN": 3.49, "PBEsol": 3.09, "LDA": 3.1, "HSE06": 4.8}, "lattice_constants_A": {"r²SCAN+rVV10": [5.065, 4.849, 5.362], "r²SCAN": [5.085, 4.861, 5.395], "PBEsol": [5.062, 4.849, 5.377], "LDA": [5.015, 4.809, 5.323]}, "what_explains_them_in_r²SCAN+rVV10": {"angles_deg": [97.7, 90.0, 90.0], "volume_per_cation_site_A3": 32.63, "density_g_per_cm3": 10.297, "by_element": {"Ti": {"coordination": 5.9, "bond_A": 1.989, "bader_charge_e": 2.35, "mean_born_charge_e": 5.15, "shift_against_O_pm_per_MV_per_cm": 0.56}, "Hf": {"coordination": 6.6, "bond_A": 2.097, "bader_charge_e": 2.71, "mean_born_charge_e": 5.18, "shift_against_O_pm_per_MV_per_cm": 0.38}, "O": {"coordination": 3.4, "bond_A": 2.089, "bader_charge_e": -1.34, "mean_born_charge_e": -2.59}}, "mean_stress_in_the_plane_GPa": -14.7, "effective_polar_frequency_per_cm": 366, "ions'_part_of_the_permittivity_33": {"linear": 10.3, "between fields of ±1 MV/cm": 10.3}}}}, "changes": {"from": "HfO2 with Ti on 6.25% of the cation sites, as a (001) film at 0% biaxial strain", "the polar phase's static permittivity normal to the film": {"r²SCAN+rVV10": -2.0, "r²SCAN": -2.9, "PBEsol": -2.1, "LDA": -1.3, "methods_agree_on_the_sign": "yes"}, "the polar phase's e33, in C/m²": {"r²SCAN+rVV10": 1.2, "r²SCAN": 1.43, "PBEsol": 1.2, "LDA": 1.02, "methods_agree_on_the_sign": "yes"}, "the polar phase's d33 with its plane clamped, in pm/V": {"r²SCAN+rVV10": 3.11, "r²SCAN": 3.71, "PBEsol": 3.23, "LDA": 2.69, "methods_agree_on_the_sign": "yes"}, "the monoclinic phase's static permittivity normal to the film, with its long axis (when stress-free) along the film's normal and its twofold axis in the film's plane": {"r²SCAN+rVV10": -0.4, "r²SCAN": -0.6, "PBEsol": -0.5, "LDA": -0.4, "methods_agree_on_the_sign": "yes"}}, "r²SCAN+rVV10_structure_of_the_polar_phase": {"cell_A": [[10.131, 0.0, 0.0], [0.0, 9.697, 0.0], [-0.001, -0.04, 10.262]], "fractional_positions": {"Ti": "0.9814 0.9921 0.0008; 0.7687 0.4923 0.7505", "Hf": "0.9824 0.9897 0.5002; 0.0155 0.7613 0.7516; 0.0168 0.7609 0.2489; 0.9813 0.4886 0.9979; 0.9817 0.4907 0.5024; 0.0137 0.2598 0.7495; 0.0166 0.2594 0.2505; 0.7688 0.9889 0.7524; 0.7682 0.9903 0.2480; 0.7362 0.7598 0.9999; 0.7335 0.7593 0.5000; 0.7677 0.4889 0.2505; 0.7336 0.2594 0.9978; 0.7339 0.2628 0.5030; 0.4838 0.9880 0.9984; 0.4838 0.9904 0.5000; 0.5168 0.7578 0.7474; 0.5173 0.7597 0.2496; 0.4835 0.4894 0.9998; 0.4834 0.4895 0.5008; 0.5190 0.2629 0.7506; 0.5176 0.2601 0.2501; 0.2664 0.9901 0.7512; 0.2668 0.9888 0.2494; 0.2301 0.7624 0.0007; 0.2329 0.7606 0.5000; 0.2659 0.4896 0.7503; 0.2665 0.4890 0.2482; 0.2328 0.2569 0.9973; 0.2330 0.2607 0.4999", "O": "0.8722 0.8507 0.8763; 0.8790 0.8513 0.6252; 0.8703 0.8511 0.3741; 0.8831 0.8540 0.1214; 0.9320 0.5827 0.8105; 0.8107 0.5850 0.5701; 0.9366 0.5863 0.3174; 0.8138 0.5857 0.0678; 0.8661 0.3551 0.8713; 0.8772 0.3542 0.6277; 0.8717 0.3501 0.3757; 0.8800 0.3480 0.1232; 0.9382 0.0854 0.8221; 0.8140 0.0878 0.5693; 0.9376 0.0852 0.3159; 0.8180 0.0813 0.0585; 0.6215 0.8924 0.8737; 0.6301 0.9001 0.6251; 0.6217 0.9000 0.3741; 0.6309 0.8981 0.1238; 0.6904 0.6541 0.8079; 0.5603 0.6676 0.5605; 0.6874 0.6640 0.3144; 0.5638 0.6649 0.0626; 0.6237 0.4012 0.8744; 0.6328 0.4046 0.6305; 0.6217 0.3995 0.3769; 0.6296 0.3986 0.1252; 0.6859 0.1622 0.8164; 0.5628 0.1680 0.5643; 0.6889 0.1653 0.3142; 0.5653 0.1623 0.0655; 0.3695 0.8498 0.8745; 0.3792 0.8512 0.6256; 0.3715 0.8505 0.3753; 0.3792 0.8503 0.1249; 0.4369 0.5847 0.8142; 0.3121 0.5855 0.5656; 0.4374 0.5842 0.3137; 0.3121 0.5853 0.0638; 0.3707 0.3505 0.8755; 0.3795 0.3512 0.6256; 0.3709 0.3509 0.3751; 0.3794 0.3492 0.1242; 0.4383 0.0855 0.8151; 0.3122 0.0849 0.5639; 0.4376 0.0852 0.3146; 0.3136 0.0842 0.0638; 0.1163 0.9037 0.8800; 0.1283 0.8998 0.6270; 0.1212 0.8997 0.3757; 0.1262 0.9012 0.1243; 0.1843 0.6652 0.8161; 0.0622 0.6661 0.5648; 0.1877 0.6653 0.3134; 0.0628 0.6614 0.0660; 0.1189 0.3983 0.8743; 0.1285 0.3997 0.6251; 0.1203 0.3999 0.3747; 0.1283 0.3929 0.1228; 0.1883 0.1674 0.8103; 0.0614 0.1660 0.5637; 0.1875 0.1652 0.3125; 0.0604 0.1528 0.0588"}}, "notes_on_the_results": {"doubts": ["In every method the tetragonal cell has distorted with the cell's own period, and only 37 to 63% of the Hf and Zr that could have eight bonds keep them. That can halve its permittivity."]}, "run_times": ["one phase's search with PET-MAD, and its r²SCAN+rVV10 relaxations in our DFT code, 3 runs (96 atoms): 227 to 421 s each on 4 vCPUs (AMD EPYC).", "one phase's search with PET-MAD, and its r²SCAN+rVV10 relaxations in our DFT code, 3 runs (96 atoms): 167 to 474 s each on 8 vCPUs (AMD EPYC).", "one phase's r²SCAN+rVV10 relaxations in our DFT code as a clamped film, with starts and steps from PET-MAD, 3 runs (96 atoms): 258 to 654 s each on 8 vCPUs (AMD EPYC, AMD EPYC 9755, Intel Xeon).", "r²SCAN+rVV10 relaxations and responses to fields and strains, for 3 phases, in our DFT code (96 atoms): 7,022 s on 16 vCPUs (AMD EPYC 9755).", "the phases relaxed again in r²SCAN, in our DFT code, with steps from PET-MAD (96 atoms): 372 s on 8 vCPUs (AMD EPYC 9755).", "r²SCAN relaxations and responses to fields and strains, for 3 phases, in our DFT code (96 atoms): 3,610 s on 16 vCPUs (AMD EPYC 9755).", "the phases relaxed again in PBEsol, in our DFT code, with steps from PET-MAD (96 atoms): 284 s on 8 vCPUs (Intel Xeon).", "PBEsol relaxations and responses to fields and strains, for 3 phases, in our DFT code (96 atoms): 2,520 s on 16 vCPUs (AMD EPYC 9755).", "the phases relaxed again in LDA, in our DFT code, with steps from PET-MAD (96 atoms): 167 s on 8 vCPUs (AMD EPYC).", "LDA relaxations and responses to fields and strains, for 3 phases, in our DFT code (96 atoms): 1,984 s on 16 vCPUs (Intel Xeon 6975P-C).", "HSE06 single points in our DFT code, with a search for lower electronic states (96 atoms): 1,295 s on 16 vCPUs (Intel Xeon)."]}